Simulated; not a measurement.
{"material": "amorphous Sb₄₀As₂₆Se₃₄", "nominal_atomic_percent": {"As": 26.0, "Sb": 40.0, "Se": 34.0}, "how_its_cells_were_made": "A learned potential (a NEP) cooled 6 melts of about 100 atoms (starting temperature 1200 K) at 0.7 K/ps, under 0.3 GPa, and another, PET-MAD, annealed them. VASP, in r²SCAN+rVV10 without spin, then relaxed each glass's atoms and volume at 0 K. The melts were cooled under a load, which was chosen to bring six trial glasses near their measured densities. So fast a quench leaves more disorder than a real glass has, and the composition may really crystallise or unmix.", "cell": "Number 5 of 6. One cell's values scatter about the glass's.", "atoms_in_the_cell": {"As": 26, "Sb": 40, "Se": 34}, "structure": {"method": "A learned potential's quench, last relaxed in r²SCAN+rVV10 by our DFT code.", "cubic_cell_side_angstrom": 14.149, "positions_angstrom": {"As": [[0.65, 12.21, 6.25], [0.55, 7.03, 3.21], [10.46, 1.0, 3.02], [12.16, 7.67, 11.93], [11.46, 2.77, 13.0], [3.52, 0.93, 2.07], [11.64, 7.5, 5.31], [11.29, 6.16, 3.27], [13.22, 2.87, 2.08], [11.21, 4.44, 7.47], [0.82, 0.36, 5.4], [13.02, 5.64, 6.24], [11.34, 5.68, 9.61], [5.11, 9.69, 8.77], [11.73, 4.37, 0.75], [10.14, 6.52, 12.94], [10.88, 13.57, 1.08], [0.33, 1.6, 7.64], [7.43, 9.66, 9.7], [9.11, 5.01, 3.73], [2.4, 2.15, 0.18], [3.07, 13.85, 9.17], [10.45, 7.92, 9.03], [0.7, 0.1, 9.52], [9.5, 7.4, 6.81], [4.0, 5.7, 0.8]], "Sb": [[12.88, 0.63, 13.88], [7.94, 14.1, 3.24], [10.13, 10.05, 3.43], [11.58, 13.54, 4.89], [4.16, 2.06, 7.79], [10.21, 3.02, 5.14], [12.82, 12.56, 8.07], [13.08, 8.38, 0.2], [1.97, 6.22, 5.33], [4.99, 4.64, 3.13], [8.05, 0.33, 13.27], [7.55, 6.41, 9.43], [1.97, 11.78, 1.33], [2.9, 7.92, 2.04], [6.23, 7.14, 0.1], [12.84, 8.77, 8.14], [12.06, 2.21, 8.74], [8.3, 9.88, 7.1], [0.4, 9.57, 4.37], [2.36, 6.32, 12.23], [9.89, 0.95, 10.99], [3.46, 13.53, 11.95], [1.36, 4.27, 1.53], [2.05, 10.26, 11.14], [4.72, 3.17, 13.36], [13.22, 3.68, 11.14], [13.06, 3.34, 4.71], [8.24, 0.59, 7.04], [9.27, 4.75, 11.07], [4.63, 12.29, 5.68], [12.34, 11.87, 2.6], [10.67, 9.94, 11.69], [1.23, 1.79, 11.7], [6.47, 9.76, 2.86], [9.28, 3.47, 1.52], [7.07, 12.26, 10.35], [3.96, 7.14, 8.69], [3.5, 0.76, 5.25], [2.75, 11.56, 7.79], [7.52, 4.46, 7.23]], "Se": [[13.33, 10.67, 9.88], [8.02, 11.95, 12.79], [1.71, 8.77, 13.31], [3.06, 3.55, 11.1], [11.5, 10.57, 6.8], [5.11, 9.65, 0.7], [10.66, 7.95, 1.74], [5.02, 4.51, 6.62], [5.87, 8.98, 6.56], [4.52, 11.12, 11.73], [5.67, 2.11, 1.7], [1.86, 3.38, 7.8], [4.22, 7.14, 4.24], [7.73, 4.7, 13.98], [5.29, 5.98, 10.64], [2.75, 10.62, 3.62], [8.49, 10.93, 1.67], [4.26, 13.04, 0.96], [5.99, 1.12, 11.88], [6.92, 1.65, 4.93], [11.93, 13.65, 11.68], [1.09, 12.35, 12.37], [7.25, 7.27, 2.49], [7.54, 2.42, 8.83], [8.7, 8.44, 12.73], [12.09, 10.75, 13.78], [0.8, 13.76, 2.44], [0.2, 5.4, 13.29], [2.68, 3.62, 3.89], [9.42, 13.08, 9.35], [6.11, 13.31, 7.65], [1.57, 8.69, 6.5], [9.13, 12.5, 5.07], [1.57, 7.09, 9.8]]}}, "density": {"method": "The volume that VASP's r²SCAN+rVV10 gave after the learned potential's quench.", "known_error": "It was about 4% under the measured density in 32 chalcogenide glasses and films.", "g_per_cm3": 5.57}, "thermal_conductivity": {"method": "Calculated by the harmonic theory of Allen and Feldman, in r²SCAN+rVV10 without spin, by our plane-wave PAW DFT code. That relaxed the cell's atoms again at its volume, to 0.003 eV/Å, and found its force constants by perturbation theory, at 300 eV and Γ. They were interpolated to 4×4×4 wavevectors. The long-ranged forces of the Born charges are left out in this cell, where the filled and empty levels at that k-point, which may be a defect's, lie within 0.5 eV, and the levels there are smeared by 0.05 eV. A mode's diffusivity sums its couplings to the others by the heat flux, and we gave that sum's delta function a Gaussian's standard deviation of 0.36 meV, which is four spacings of the lower half of the modes. The modes have Bose–Einstein statistics, and the structure is frozen at every temperature. Anharmonicity, the long free paths of sound waves, any electrons' heat and a film's interfaces are left out.", "known_error": "It usually reads low, and it failed its check on changes. For about 35 chalcogenide glasses and films at room temperature, it gave a median of about 0.75 of the measured value, and 0.6 to 1.15 for eight in ten. Most bulk selenides read about 0.7, as did Ge₂Sb₂Te₅, the best-measured film, while one laboratory's films and two Te-rich glasses mostly read high. It followed the changes among bulk Ge–Ga–Se glasses, but among like tellurides it did worse than assuming none. Other temperatures are unchecked, and many such glasses soften or crystallise below 600 K.", "at_300_k_w_per_m_k": 0.189, "along_x_y_and_z_at_300_k_w_per_m_k": [0.175, 0.202, 0.189], "by_temperature_w_per_m_k": {"100 K": 0.171, "150 K": 0.181, "200 K": 0.185, "250 K": 0.187, "300 K": 0.189, "400 K": 0.19, "500 K": 0.19, "600 K": 0.191}}, "run_times": ["r²SCAN+rVV10 relaxation, perturbation theory and Allen–Feldman sums in our DFT code (100 atoms): 1,062 s on 16 vCPUs (AMD EPYC)."]}